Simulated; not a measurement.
{"formula": "MgZnSeS", "space_group": "P3m1", "property": "phonon spectrum", "method": {"name": "harmonic phonons by finite displacements in r²SCAN", "program": "The DFT code for the forces and phonopy 4.13 for the interpolation, with our own scripts for the force constants and sums", "known_error": "In our tests of r²SCAN on insulators without moments, the highest optical frequency at Γ, without any longitudinal shift, was typically 1.3% from the measured one (91 crystals) and the entropy at 298 K 1.2% (62), with nine in ten within about 6 and 4%, but one soft polar mode was 30% too low."}, "notes": ["The force constants are from frozen waves at 8 distinct wavevectors, on a superlattice that is at least 13 Å across.", "The LO–TO splitting is from Born charges and ε∞ found by perturbation theory with r²SCAN.", "The optical frequencies at Γ are without the shift of the longitudinal modes.", "The sums over the modes are given whether or not the crystal survives to each temperature, and leave out anharmonicity and thermal expansion.", "An instability between the calculated wavevectors could be missed, as could a weak one to a uniform strain.", "The Debye temperature is that of a Debye spectrum with the same mean frequency, and can lie far from the usual one, which rests on the sound waves.", "The dispersion's lines are in the reciprocal axes of the conventional cell, and run from Γ up to the wave that doubles the primitive cell. A point with * is interpolated, which is least sure for the lowest branches, and can make a real mode imaginary. At ζ = 0 the longitudinal modes have their shift for that direction.", "The remaining notes are on the crystal's structure and ground state.", "The gap in r²SCAN is typically 20 to 30% too narrow, by our tests."], "structure": {"cell": {"a": 3.995, "c": 6.586}, "sites": [["Mg", "1a", 0, 0, 0], ["Zn", "1b", "1/3", "2/3", 0.4793], ["Se", "1b", "1/3", "2/3", 0.8512], ["S", "1a", 0, 0, 0.3727]], "relaxed_in": "r²SCAN", "starting_structure": "a calculated one from the Open Quantum Materials Database"}, "values": {"has_imaginary_modes": false, "highest_frequency_cm-1": 396, "optical_frequencies_at_gamma_cm-1": [62, 62, 202, 226, 226, 238, 305, 305, 346], "highest_longitudinal_frequency_at_gamma_cm-1": 396, "frequencies_at_zone_boundary_cm-1": {"A": [46, 46, 51, 51, 110, 169, 225, 225, 262, 305, 305, 393], "M": [60, 84, 87, 122, 160, 192, 226, 240, 274, 307, 335, 341], "L": [71, 72, 83, 92, 172, 199, 236, 240, 275, 307, 326, 354]}, "dispersion_cm-1": {"(ζ, 0, 0)": {"ζ = 0": [0, 0, 0, 62, 62, 202, 226, 238, 254, 305, 346, 350], "ζ = 1/8*": [28, 28, 59, 67, 84, 199, 228, 231, 263, 305, 342, 350], "ζ = 1/4": [48, 55, 78, 107, 114, 193, 224, 233, 274, 305, 336, 348], "ζ = 3/8*": [58, 77, 84, 121, 146, 193, 224, 238, 276, 306, 334, 345], "ζ = 1/2": [60, 84, 87, 122, 160, 192, 226, 240, 274, 307, 335, 341]}, "(ζ, ζ, 0)": {"ζ = 0": [0, 0, 0, 62, 62, 202, 226, 238, 254, 305, 346, 350], "ζ = 1/6*": [62, 67, 88, 113, 117, 192, 222, 240, 274, 309, 332, 345], "ζ = 1/4": [83, 92, 102, 120, 146, 190, 220, 251, 274, 313, 325, 341], "ζ = 1/3*": [91, 98, 111, 122, 154, 187, 220, 256, 274, 317, 318, 340], "ζ = 1/2": [60, 84, 87, 122, 160, 192, 226, 240, 274, 307, 335, 341]}, "(0, 0, ζ)": {"ζ = 0": [0, 0, 0, 62, 62, 222, 226, 226, 239, 305, 305, 396], "ζ = 1/8*": [14, 14, 35, 61, 61, 213, 226, 226, 246, 305, 305, 396], "ζ = 1/4*": [28, 28, 59, 59, 68, 196, 226, 226, 254, 305, 305, 395], "ζ = 3/8*": [39, 39, 55, 55, 96, 178, 225, 225, 260, 305, 305, 394], "ζ = 1/2": [46, 46, 51, 51, 110, 169, 225, 225, 262, 305, 305, 393]}}, "density_of_states": {"bin_width_cm-1": 20, "percent_of_modes": [0, 1, 3, 12, 12, 6, 2, 3, 3, 8, 0, 12, 5, 8, 0, 9, 8, 7, 1, 0]}, "mean_frequency_cm-1": 199, "mean_frequency_by_element_cm-1": {"Mg": 273, "Zn": 133, "Se": 149, "S": 240}, "debye_temperature_of_the_mean_frequency_K": 381, "widest_gap_cm-1": 26, "branch_groups": [{"branches": 9, "range_cm-1": [0, 279], "kinetic_energy_percent": {"Zn": 33, "Se": 29, "S": 28}}, {"branches": 3, "range_cm-1": [305, 396], "kinetic_energy_percent": {"Mg": 72, "S": 15, "Se": 13}}], "zero_point_energy_meV_per_atom": 36.9, "vibrational_free_energy_meV_per_atom": {"50 K": 36, "100 K": 33, "200 K": 15, "298 K": -12, "600 K": -139, "1000 K": -365}, "vibrational_entropy_J_per_K_mol_atoms": {"50 K": 3.6, "100 K": 10.5, "200 K": 22.5, "298 K": 31.2, "600 K": 47.8, "1000 K": 60.4}, "isochoric_heat_capacity_J_per_K_mol_atoms": {"50 K": 6.6, "100 K": 13.7, "200 K": 20.6, "298 K": 22.8, "600 K": 24.4, "1000 K": 24.7}, "isochoric_specific_heat_at_298_K_J_per_g_K": 0.454, "mean_on_site_force_constant_N_per_m": {"Mg": 120, "Zn": 84, "Se": 138, "S": 119}, "rms_displacement_along_one_axis_at_298_K_Å": {"Mg": 0.116, "Zn": 0.114, "Se": 0.107, "S": 0.099}, "rms_displacement_along_one_axis_at_0_K_Å": {"Mg": 0.059, "Zn": 0.05, "Se": 0.045, "S": 0.052}, "rms_displacement_by_axis_at_298_K_Å": {"Mg": {"c": 0.113, "perpendicular to c": 0.117}, "Zn": {"c": 0.113, "perpendicular to c": 0.115}, "Se": {"c": 0.101, "perpendicular to c": 0.11}, "S": {"c": 0.099, "perpendicular to c": 0.098}}}, "ground_state": {"method": "r²SCAN", "program": "dft", "energy_above_hull_meV_per_atom": 86, "magnetic_order": "none"}, "notes_on_the_results": {"notes": ["The zone's boundary is listed only where a wave doubles the cell. The softest mode there has 40% of its kinetic energy on Se, 36% on Zn, 13% on S and 11% on Mg, and moves the atoms mostly perpendicular to c."]}, "run_times": {"this_property": ["r²SCAN single point, 29 runs: from 10 s (4 atoms, 288 k-points) to 26 s (8 atoms, 144 k-points) on 4 vCPUs (AMD EPYC), summing to 9.6 min.", "r²SCAN single point, 30 runs (16 atoms, 72 k-points): 8 to 16 s each on 16 vCPUs (AMD EPYC), summing to 6.5 min.", "r²SCAN DFPT permittivity and Born charges with their ground state (4 atoms, 196 k-points, further k-points of its own for the field's response): 21 s on 4 vCPUs (AMD EPYC).", "phonopy, phonon spectrum and thermal properties from given force constants (4 atoms): 2 s on 4 vCPUs (AMD EPYC).", "phonopy, phonon density of states from given force constants (4 atoms): 2 s on 4 vCPUs (AMD EPYC).", "phonopy, phonon dispersion from given force constants (4 atoms): 2 s on 4 vCPUs (AMD EPYC).", "Together these used 2.4 vCPU-hours."]}}